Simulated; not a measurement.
{"formula": "V2N", "space_group": "Pbcn", "property": "optical response and colour of a metal", "method": {"name": "r²SCAN", "program": "dft", "known_error": "In our tests on 21 metals, its reflectance near 633 nm missed the measured one by 4 percentage points in the median, but by 19 to 28 in copper, TiN and AuAl₂, and in an earlier test by 38 in VN."}, "notes": ["The spectrum is that of independent particles, without local fields or spin–orbit coupling. The free electrons' damping isn't calculated, but taken as 0.1 eV. The transitions between bands are smeared by 0.1 eV, and their lifetimes, which would smooth peaks and dips, are left out.", "A reflectance is a flat surface's at normal incidence, and the colour is that of its mirror reflection in daylight. They and ε are means over polarisations. The film is free-standing and has that mean ε, and the sunlight is AM1.5G. The sphere is far smaller than the wavelength, and a value for a range is a mean over photon energy.", "The lowest plasmon is taken as the first energy at which ε₁ rises through zero with an ε₂ under 2, or under 5 if that zero is sharp. The strongest peak of energy loss can lie far higher. Over 8 eV ε₁ often grazes zero, so the plasmon can be many eV wide, and another zero could have counted. Its energy hasn't been tested against measurement."], "structure": {"cell": {"a": 4.489, "b": 5.681, "c": 4.855}, "sites": [["V", "8d", 0.2441, 0.1212, 0.0811], ["N", "4c", 0, 0.3753, 0.25]], "relaxed_in": "r²SCAN", "starting_structure": "a calculated one from the Alexandria database"}, "values": {"unscreened_plasma_energy_of_free_electrons_eV": 3.6, "least_unscreened_plasma_energy_over_polarisations_eV": 2.91, "polarisation_of_plasmon_and_onset": "along a", "lowest_plasmon_eV": 14.5, "interband_onset_eV": null, "reflectance_percent": {"450 nm": 55, "550 nm": 58, "633 nm": 59, "650 nm": 59}, "permittivity_at_633_nm": {"ε1": 1.7, "ε2": 29}, "interband_ε2": {"0.5 eV": 66, "0.75 eV": 49, "1 eV": 43, "1.25 eV": 35, "1.5 eV": 33, "2 eV": 28, "3 eV": 19, "5 eV": 7.1}, "colour_CIELAB": {"L*": 81, "a*": 0, "b*": 2, "C*": 2}, "sunlight_absorbed_by_an_opaque_piece_percent": 40, "daylight_through_a_10_nm_film_percent": 17, "width_of_hyperbolic_range_eV": 0.0, "absorption_of_a_small_sphere_in_water_um2_per_um3": {"400 to 700 nm": 12, "700 to 1350 nm": 4.0}, "mean_interband_ε2_from_800_to_2500_nm": 43}, "ground_state": {"method": "r²SCAN", "program": "dft", "energy_above_hull_meV_per_atom": 0, "magnetic_order": "none"}, "notes_on_the_results": {"notes": ["The free electrons' plasma energy is 3.60 eV (4.3 along a, 2.9 along b and 3.4 along c). The plasmon is given for light polarised along a, where the crystal conducts best. That polarisation's ε₁ first rises through zero at 1.18 eV, but with an ε₂ of 33 that is too damped to count as a plasmon. The lowest zero that is sharp, or has little loss, is the plasmon at 14.50 eV.", "For light polarised along a, the ε₂ of the transitions between bands is already over 1 at 0.3 eV, the lowest energy that is looked at, so no onset is given. A clear window, in which it stays under 1 just above the plasmon, is looked for only where the plasmon lies under 5 eV.", "At 633 nm, by axis, ε is 2.8 + 27i along a, −0.62 + 25i along b and 2.8 + 35i along c. Depending on the polarisation, it reflects 57% along a, 58% along b and 61% along c, a contrast of 5 points by the unrounded values.", "The absorption of a small sphere of it in water has no strong, clear peak between 0.5 and 5 eV, but rises to 74 μm² per μm³ by 5 eV. The sphere's plasmon needs ε₁ near −3.5 and a small ε₂.", "From 1.49 eV to 2.51 eV, ε₁ is negative for one polarisation and positive for another, and that is the widest of several such stretches. But to count as hyperbolic it has to be larger in size than ε₂ in both, and no such range is 0.05 eV wide. Within that stretch it comes nearest at 2.27 eV, where ε is 3.0 + 26i along a, −2.6 + 23i along b and −2.9 + 26i along c."]}, "run_times": {"this_property": ["r²SCAN single point with independent-particle optics (12 atoms, 490 k-points, 82 empty bands): 23 min on 4 vCPUs (AMD EPYC)."]}}